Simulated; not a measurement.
{"formula": "ZrPd5", "space_group": "Cmmm", "property": "relaxed structure and formation energy", "method": {"name": "r²SCAN", "program": "dft", "known_error": "On alloys and other crystals with few anions or none in our tests, it missed measured formation enthalpies by 0.05 eV per atom and volumes by 1.5% on average. Its competing phases and elements may have used one too. Put on one zero, their energies agreed within 0.13 meV per atom in nine of ten, but about one magnetic run in fifty ended in another state."}, "notes": ["A learned potential took the relaxation's first steps, and DFT finished it. No distortion of lower symmetry was looked for, except any that an order of spins or orbitals brings, so the crystal may be unstable against one.", "The hull is built from a list of measured and predicted phases of these elements, in the same method. Most of those were relaxed by a learned potential and then loosely by DFT, which in a few left the potential's cell as it was.", "In our tests the cohesive energies of 22 transition metals missed by 0.4 eV per atom on average, and a compound carries its elements' errors in proportion.", "The states at the Fermi level are averaged over about 0.1 eV.", "A label such as Pd1 counts that element's sites, in the structure's order.", "The formation energy is relative to ω-Zr (lower in r²SCAN than its usual form) and fcc Pd (ferromagnetic in r²SCAN, unlike the real metal; the moments lower that metal by about 10 meV per Pd atom).", "Our list of phases has no other structure of this formula, so none was compared."], "values": {"formation_energy_eV_per_atom": -0.617, "energy_above_hull_meV_per_atom": 0, "cohesive_energy_eV_per_atom": 4.98, "band_gap_eV": 0.0, "states_at_fermi_level_per_eV_per_atom": 0.3, "unenhanced_sommerfeld_coefficient_mJ_per_K2_per_mol_of_atoms": 0.7, "density_g_per_cm3": 10.99, "volume_Å3_per_atom": 15.69, "magnetic_order": "none", "dimensions_of_bonding": 3, "is_polar": false, "nearest_neighbours_Å": {"Pd–Pd": 2.78, "Zr–Pd": 2.78}, "neighbours": {"Zr": "12 Pd (4 at 2.78, 4 at 2.80 and 4 at 2.83 Å) [cuboctahedron]", "Pd1": "8 Pd (4 at 2.78 and 4 at 2.80 Å) and 4 Zr at 2.83 Å [cuboctahedron]", "Pd2": "10 Pd at 2.78 to 2.84 Å and 2 Zr at 2.78 Å [cuboctahedron]", "Pd3": "10 Pd at 2.79 to 2.83 Å and 2 Zr at 2.80 Å [cuboctahedron]"}, "lowest_mixture_of_other_formulas": [{"formula": "ZrPd8", "space_group": "I4/mmm", "share_of_atoms": 0.6, "formation_energy_eV_per_atom": -0.439, "structure_is_by_analogy": true}, {"formula": "ZrPd3", "space_group": "P6_3/mmc", "share_of_atoms": 0.4, "formation_energy_eV_per_atom": -0.847, "structure_is_from": "the Materials Project"}], "energy_above_that_mixture_meV_per_atom": -15}, "structure": {"cell": {"a": 4.002, "b": 11.763, "c": 4.001}, "sites": [["Zr", "2a", 0, 0, 0], ["Pd", "2c", 0.5, 0, 0.5], ["Pd", "4i", 0, 0.3359, 0], ["Pd", "4j", 0, 0.1671, 0.5]], "relaxed_in": "r²SCAN", "before_relaxation": {"source": "a calculated one from the Open Quantum Materials Database", "space_group": "Cmmm", "cell": {"a": 4.03, "b": 11.831, "c": 4.03}, "sites": [["Zr", "2a", 0, 0, 0], ["Pd", "2c", 0.5, 0, 0.5], ["Pd", "4i", 0, 0.3359, 0], ["Pd", "4j", 0, 0.1671, 0.5]]}}, "notes_on_the_results": {"notes": ["The relaxed crystal is itself among the listed phases, one built by analogy with a form of HfPd₅.", "No lower state came from starting with parallel spins.", "Its electrons could fill whole bands, but these overlap the next by at least 1.04 eV."]}, "run_times": {"relaxation_and_ground_state": ["The learned potential PET-MAD, first guess at the structure, which DFT may not use (6 atoms): 15 s on 4 vCPUs (Intel Xeon).", "r²SCAN single point, 5 runs (6 atoms): from 9 s (120 k-points, spin-polarised) to 18 s (324 k-points, spin-polarised, light settings) on 4 vCPUs (AMD EPYC), summing to 62 s.", "r²SCAN relaxation (6 atoms, 400 k-points, 5 steps): 17 s on 4 vCPUs (AMD EPYC).", "r²SCAN single point with band energies (6 atoms, 480 k-points, bands at 358 k-points): 6 s on 16 vCPUs (AMD EPYC).", "Together these used 7.9 vCPU-minutes."]}}